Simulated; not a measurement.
{"formula": "Rb2TeSe4", "space_group": "C2/m", "property": "Seebeck coefficient against doping and temperature", "of": {"carriers": "holes"}, "method": {"name": "Boltzmann equation at a constant relaxation time, on HSE06's bands with spin–orbit coupling, as our own script fitted them to its levels and r²SCAN's", "program": "The DFT code and BoltzTraP2 26.3.1", "known_error": "In our only tests with gaps over 1 eV in r²SCAN, on three oxides and TiCoSb, whose gaps reach 2.2 eV, it fell short of all 14 measured coefficients, typically by a third."}, "notes": ["BoltzTraP2 interpolated the bands from 566 k-points that symmetry leaves distinct, and misses further points near the edges by about 1 meV.", "Each mass is that of one parabolic band with as many holes and the same conductivity or Seebeck coefficient.", "The values without an axis are for grains of all orientations side by side. In so low a symmetry the axes are the conductivity's principal ones, which are found anew at each doping and temperature.", "While one sign of carrier conducts, the coefficient depends on how the relaxation time changes with energy, and not on its length. The second set of values has scattering in proportion to the density of states, which in doped crystals missed measurements by more, nearly always falling short, and sometimes had the wrong sign.", "The highest power factor is sought among the dopings of 10¹⁷ to 10²¹ per cm³ that give the coefficient the carriers' own sign, and leave the Fermi level within 0.5 eV of the gap.", "Doping only moves the Fermi level in the static crystal's bands, which is crude at 10²¹ per cm³. Phonon drag and polarons are left out, and whether the crystal can be so doped or so heated isn't calculated.", "The remaining notes are on the crystal's structure and ground state.", "Without spin–orbit coupling, a narrow gap in r²SCAN+rVV10 of a compound of Sb, Te, Hg or Tl can be too wide as well as too narrow."], "caution": "Some of these results are doubtful; see the notes after them.", "values": {"net_doping_per_cm3": [1e+18, 1e+19, 1e+20, 1e+21], "seebeck_coefficient_microvolt_per_K": {"300 K": [612, 415, 229, 83], "600 K": [709, 511, 315, 132], "900 K": [748, 550, 353, 158]}, "seebeck_coefficient_with_scattering_by_density_of_states_microvolt_per_K": {"300 K": [492, 300, 138, 35], "600 K": [628, 430, 240, 86], "900 K": [692, 495, 300, 123]}, "seebeck_coefficient_by_axis_microvolt_per_K": {"best conducting": {"300 K": [611, 414, 232, 89], "600 K": [711, 513, 317, 130], "900 K": [755, 557, 360, 167]}, "second": {"300 K": [618, 421, 231, 82], "600 K": [713, 515, 319, 137], "900 K": [746, 548, 350, 152]}, "third": {"300 K": [601, 404, 213, 63], "600 K": [690, 492, 296, 117], "900 K": [733, 537, 340, 149]}}, "conductivity_over_relaxation_time_1e18_per_ohm_m_s": {"300 K": [0.034, 0.33, 3.2, 25], "600 K": [0.025, 0.25, 2.5, 21], "900 K": [0.02, 0.2, 2.0, 17]}, "conductivity_over_relaxation_time_by_axis_1e18_per_ohm_m_s": {"best conducting": {"300 K": [0.042, 0.42, 4.0, 33], "600 K": [0.033, 0.33, 3.2, 27], "900 K": [0.026, 0.26, 2.6, 23]}, "second": {"300 K": [0.042, 0.42, 4.0, 32], "600 K": [0.033, 0.32, 3.2, 27], "900 K": [0.026, 0.26, 2.5, 22]}, "third": {"300 K": [0.017, 0.17, 1.6, 9.8], "600 K": [0.011, 0.11, 1.1, 8.0], "900 K": [0.0081, 0.081, 0.79, 6.5]}}, "undoped_seebeck_coefficient_microvolt_per_K": {"900 K": -366}, "undoped_seebeck_coefficient_with_scattering_by_density_of_states_microvolt_per_K": {"900 K": -704}, "undoped_seebeck_coefficient_by_axis_microvolt_per_K": {"best conducting": {"900 K": -780}, "second": {"900 K": 694}, "third": {"900 K": 259}}, "undoped_conductivity_over_relaxation_time_1e18_per_ohm_m_s": {"900 K": 0.00073}, "undoped_conductivity_over_relaxation_time_by_axis_1e18_per_ohm_m_s": {"best conducting": {"900 K": 0.0015}, "second": {"900 K": 0.00037}, "third": {"900 K": 0.00034}}, "undoped_carriers_of_each_sign_per_cm3": {"900 K": 1.1e+16}, "fermi_level_below_the_valence_band_top_eV": {"300 K": [-0.11, -0.04, 0.02, 0.13], "600 K": [-0.29, -0.17, -0.05, 0.1], "900 K": [-0.5, -0.32, -0.14, 0.06]}, "conductivity_mass_in_electron_masses": {"300 K": [0.84, 0.84, 0.88, 1.1], "600 K": [1.1, 1.1, 1.1, 1.4], "900 K": [1.4, 1.4, 1.4, 1.6]}, "seebeck_mass_in_electron_masses": {"300 K": [2.5, 2.5, 2.6, 2.9], "600 K": [2.7, 2.7, 2.7, 2.5], "900 K": [2.4, 2.4, 2.4, 2.2]}, "highest_power_factor_over_relaxation_time_1e10_W_per_m_K2_s": {"300 K": 21, "600 K": 39, "900 K": 45}, "doping_at_that_power_factor_per_cm3": {"300 K": 4e+20, "600 K": 6e+20, "900 K": 7e+20}, "seebeck_coefficient_at_that_power_factor_microvolt_per_K": {"300 K": 138, "600 K": 172, "900 K": 187}, "gap_of_these_bands_eV": 1.62}, "structure": {"cell": {"a": 10.995, "b": 8.561, "c": 5.283, "beta": 116.24}, "sites": [["Rb", "4i", 0.3235, 0, 0.6662], ["Te", "2a", 0, 0, 0], ["Se", "8j", 0.0849, 0.2373, 0.7381]], "relaxed_in": "r²SCAN+rVV10", "starting_structure": "a calculated one from the Materials Project"}, "ground_state": {"method": "r²SCAN+rVV10", "program": "dft", "energy_above_hull_meV_per_atom": 0, "magnetic_order": "none"}, "notes_on_the_results": {"notes": ["The bands are r²SCAN's, corrected by a fit to HSE06's own levels at 41 k-points. Near the edges the fit misses a point that is left out of it by about 6 meV, on average.", "The bands have a gap of 1.62 eV, against a gap of 1.13 eV in r²SCAN with spin–orbit coupling.", "Within 0.3 eV of their top, the valence bands have maxima at Γ (one valley) and at a point near k = (0.58, 0.48, −0.32) (4 valleys, 0.02 eV lower). Here k is in the reciprocal axes of the conventional cell. Valleys with a barrier of under 15 meV between them count as one.", "The undoped values hang on the gap, and the coefficient above all on the assumption that electrons and holes have the same relaxation time. At 900 K they hold only for a perfect crystal, since a real one's defects can outnumber so few carriers. At 900 K the coefficient can be tens of μV/K off, since the sums count no state over 18 kT from the Fermi level. At 300 and 600 K the gap is too wide for the sums to give them."]}, "run_times": {"this_property": ["r²SCAN single point, 2 runs (7 atoms): 6 s (45 k-points) and 8 s (180 k-points) on 4 vCPUs (AMD EPYC 9R45).", "r²SCAN single point with band energies, 2 runs (7 atoms, 45 k-points): 7 s (bands at 79 k-points) and 9 s (bands at 32 k-points) on 4 vCPUs (AMD EPYC).", "r²SCAN+SOC single point with band energies, 8 runs (7 atoms, 45 k-points): from 6 s (bands at 6 k-points) to 35 s (bands at 135 k-points) on 16 vCPUs (AMD EPYC), summing to 2.4 min.", "Gaussian-process model of a hybrid's correction to the bands, 3 runs: 2 s each on 4 vCPUs (AMD EPYC), summing to 6 s.", "HSE06+SOC single point with band energies, 2 runs (7 atoms, 24 k-points, light settings): 70 s (bands at 12 k-points) and 78 s (bands at 18 k-points) on 16 vCPUs (AMD EPYC).", "BoltzTraP2, band interpolation and Boltzmann transport (7 atoms, 7 bands, 566 irreducible k-points): 6 s on 4 vCPUs (AMD EPYC).", "BoltzTraP2, band interpolation and search for valleys (7 atoms, 7 bands, 566 irreducible k-points): 4 s on 4 vCPUs (AMD EPYC).", "Together these used 80 vCPU-minutes."]}}